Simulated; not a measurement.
{"formula": "BaCuScSe3", "space_group": "Cmcm", "property": "effective masses", "method": {"name": "r²SCAN without spin–orbit coupling or phonons, as the bare bands' conductivity masses, averaged over each edge's carriers at 300 K", "program": "The DFT code and BoltzTraP2 26.3.1", "known_error": "In our tests against HSE06 with spin–orbit coupling, r²SCAN's mean masses were 8% off for the electrons of 12 semiconductors and 13% off for the holes of nine, which were mostly too light."}, "notes": ["A carrier's mass is the harmonic mean over directions.", "The distance to the next band is the least at one k-point, among the states within 0.1 eV of the edge.", "Coordinates of k are in the reciprocal axes of the conventional cell.", "The remaining notes are on the crystal's structure and ground state.", "r²SCAN puts Cu's and Ag's filled d levels too high, so such a compound's gap is typically 0.6 to 1.1 eV too narrow, and can close."], "structure": {"cell": {"a": 4.061, "b": 13.928, "c": 10.247}, "sites": [["Ba", "4c", 0, 0.2525, 0.25], ["Cu", "4c", 0, 0.5329, 0.25], ["Sc", "4a", 0, 0, 0], ["Se", "4c", 0, 0.9345, 0.25], ["Se", "8f", 0, 0.3709, 0.5532]], "relaxed_in": "r²SCAN", "starting_structure": "a calculated one from the Open Quantum Materials Database"}, "values": {"electron_mass_mₑ": 0.71, "electron_masses_by_direction_mₑ": {"along a": 0.39, "along b": 1.2, "along c": 1.2}, "electron_density_of_states_mass_mₑ": 0.8, "effective_density_of_conduction_states_at_300_K_per_cm3": 1.8e+19, "conduction_bottom_at": "zone-boundary point k = (0, 1, 0)", "distance_to_the_next_conduction_band_eV": 0.25, "hole_mass_mₑ": 0.63, "hole_masses_by_direction_mₑ": {"along a": 0.32, "along c": 0.94, "along b": 1.6}, "hole_density_of_states_mass_mₑ": 0.72, "effective_density_of_valence_states_at_300_K_per_cm3": 1.5e+19, "valence_top_at": "Γ", "distance_to_the_next_valence_band_eV": 0.05}, "ground_state": {"method": "r²SCAN", "program": "dft", "energy_above_hull_meV_per_atom": 0, "magnetic_order": "none"}, "notes_on_the_results": {"notes": ["The remaining notes are on the crystal's structure and ground state.", "The crystal's relaxation began in space group Pnma with 24 atoms in the primitive cell, and ended within 0.03 Å of the higher symmetry of space group Cmcm."]}, "run_times": {"this_property": ["r²SCAN single point with band energies (12 atoms, 96 k-points, bands at 42 k-points): 29 s on 4 vCPUs (Intel Xeon).", "r²SCAN single point with band energies, 5 runs (12 atoms, 96 k-points): from 18 s (bands at 112 k-points) to 39 s (bands at 320 k-points) on 16 vCPUs (Intel Xeon), summing to 2.2 min.", "BoltzTraP2, band interpolation and Boltzmann transport (12 atoms, 6 bands, 476 irreducible k-points): 11 s on 4 vCPUs (AMD EPYC).", "Together these used 38 vCPU-minutes."]}}